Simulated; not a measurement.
{"formula": "NaAcOsO6", "space_group": "P312", "property": "Mössbauer parameters", "of": {"nucleus": "189Os"}, "method": {"name": "r²SCAN", "program": "dft", "known_error": "These runs use's own PAW data, which differ from the ground state's."}, "notes": ["The parameters are for atoms at rest. Velocities are for the γ ray of 36.2 keV. The coupling is eQVzz, for the ground level's tabulated quadrupole moment Q of +860 mb (Stone, IAEA, INDC(NDS)-0833, 2021).", "The isomer shift is against a source of ¹⁸⁹Ir, from the density at the nucleus by a straight line that is fitted to the measured shifts of 5 sites. So few sites, none of them in an alloy, make the known error itself unsure, and three of them are complex ions, which we calculated in salts of our own choice. We haven't compared this nucleus's calculated couplings with measured ones.", "Spin–orbit coupling is left out, which can move the gradients at and beside Os. In our tests it moved some heavy elements' by next to nothing, and Bi's in Bi₂Se₃ by over half.", "The remaining notes are on the crystal's structure and ground state.", "The gap in r²SCAN is typically 20 to 30% too narrow, by our tests."], "values": {"sites": {"Os": {"isomer_shift_mm_per_s": -2.78, "quadrupole_coupling_mm_per_s": -0.53, "Vzz_1e21_V_per_m2": -0.75, "asymmetry": 0, "Vzz_axis": "along c"}}}, "structure": {"cell": {"a": 5.51, "c": 5.111}, "sites": [["Na", "1a", 0, 0, 0], ["Ac", "1d", "1/3", "2/3", 0.5], ["Os", "1e", "2/3", "1/3", 0], ["O", "6l", 0.393, 0.0595, 0.7918]], "relaxed_in": "r²SCAN", "starting_structure": "a calculated one from the Alexandria database"}, "ground_state": {"method": "r²SCAN", "program": "dft", "energy_above_hull_meV_per_atom": 22, "magnetic_order": "none"}, "notes_on_the_results": {"notes": ["By Löwdin's projections in the DFT code, Os's d orbitals hold 5.34 electrons, and dxy + dx²−y² − (dxz + dyz)/2 − dz² is 0.00, with z along the axis of Vzz. These counts move charge from anions to cations, so they compare only between sites with like neighbours, and to about 0.03 electron. A positive imbalance makes Vzz more positive, but uneven p orbitals, which aren't counted, often outweigh it."]}, "run_times": {"this_property": ["r²SCAN single point with electric field gradients (9 atoms, 324 k-points): 24 s on 4 vCPUs (Intel Xeon).", "r²SCAN single point (9 atoms, 324 k-points): 31 s on 4 vCPUs (Intel Xeon).", "Together these used 3.7 vCPU-minutes."]}}